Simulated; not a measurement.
{"formula": "Nb10Si6B", "space_group": "P-31m", "property": "relaxed structure and formation energy", "method": {"name": "r²SCAN", "program": "dft", "known_error": "On alloys and other crystals with few anions or none in our tests, it missed measured formation enthalpies by 0.05 eV per atom and volumes by 1.5% on average. Its competing phases and elements may have used any of our builds. Put on one zero, their energies agreed within 0.13 meV per atom in nine of ten, but about one magnetic run in fifty ended in another state."}, "notes": ["A learned potential took the relaxation's first steps, and DFT finished it. No distortion of lower symmetry was looked for, except any that an order of spins or orbitals brings, so the crystal may be unstable against one.", "The hull is built from a list of measured and predicted phases of these elements, in the same method. Most of those were relaxed by a learned potential and then loosely by DFT, which in a few left the potential's cell as it was.", "In our tests the cohesive energies of 22 transition metals missed by 0.4 eV per atom on average, and a compound carries its elements' errors in proportion.", "The states at the Fermi level are averaged over about 0.1 eV.", "A label such as Nb1 counts that element's sites, in the structure's order.", "The formation energy is relative to bcc Nb, diamond Si and α-rhombohedral B.", "Our list of phases has no other structure of this formula, so none was compared."], "structure": {"cell": {"a": 7.585, "c": 5.269}, "sites": [["Nb", "2c", "1/3", "2/3", 0], ["Nb", "2d", "1/3", "2/3", 0.5], ["Nb", "6k", 0.2459, 0, 0.2497], ["Si", "6k", 0.3971, 0, 0.7448], ["B", "1a", 0, 0, 0]], "relaxed_in": "r²SCAN", "before_relaxation": {"source": "a guess, made by putting other elements into another crystal's structure, and relaxing or resizing it with learned potentials", "space_group": "P-31m", "cell": {"a": 7.578, "c": 5.268}, "sites": [["Nb", "2c", "1/3", "2/3", 0], ["Nb", "2d", "1/3", "2/3", 0.5], ["Nb", "6k", 0.2461, 0, 0.2543], ["Si", "6k", 0.3993, 0, 0.7465], ["B", "1a", 0, 0, 0]]}}, "values": {"formation_energy_eV_per_atom": -0.748, "energy_above_hull_meV_per_atom": 0, "cohesive_energy_eV_per_atom": 6.54, "band_gap_eV": 0.0, "states_at_fermi_level_per_eV_per_atom": 0.39, "unenhanced_sommerfeld_coefficient_mJ_per_K2_per_mol_of_atoms": 0.92, "density_g_per_cm3": 7.01, "volume_Å3_per_atom": 15.44, "magnetic_order": "none", "dimensions_of_bonding": 3, "is_polar": false, "nearest_neighbours_Å": {"Nb–B": 2.28, "Nb–Nb": 2.63, "Nb–Si": 2.63}, "neighbours": {"Nb1": "8 Nb (2 at 2.63 and 6 at 3.20 Å) and 6 Si at 2.69 Å", "Nb2": "8 Nb (2 at 2.63 and 6 at 3.20 Å) and 6 Si at 2.66 Å", "Nb3": "1 B at 2.28 Å, 5 Si at 2.63 to 2.90 Å and 10 Nb (4 at 3.20 and 6 at 3.23 Å)", "Si": "9 Nb at 2.63 to 2.90 Å", "B": "6 Nb at 2.28 Å [BNb₆ octahedron]"}, "shortest_distances_of_other_pairs_Å": {"Si–Si": 3.02}, "lowest_mixture_of_other_formulas": [{"formula": "Nb5Si3B", "space_group": "P6_3/mcm", "share_of_atoms": 0.529, "formation_energy_eV_per_atom": -0.751, "structure_is_from": "the Materials Project"}, {"formula": "Nb5Si3", "space_group": "I4/mcm", "share_of_atoms": 0.471, "formation_energy_eV_per_atom": -0.738, "structure_is_from": "the Materials Project"}], "energy_above_that_mixture_meV_per_atom": -3}, "notes_on_the_results": {"notes": ["The relaxed crystal is itself among the listed phases, one built by analogy with a form of V₁₀Si₆B.", "No lower state came from starting with parallel spins."]}, "run_times": {"relaxation_and_ground_state": ["The learned potential PET-MAD, first guess at the structure, which DFT may not use (17 atoms): 11 s on 4 vCPUs (Intel Xeon).", "r²SCAN single point, 2 runs (17 atoms): 9 s (175 k-points, light settings) and 16 s (45 k-points, spin-polarised) on 4 vCPUs (AMD EPYC).", "r²SCAN single point, 3 runs (17 atoms): from 7 s (175 k-points, spin-polarised, light settings) to 10 s (490 k-points) on 16 vCPUs (AMD EPYC), summing to 25 s.", "r²SCAN relaxation (17 atoms, 175 k-points, 6 steps): 8 s on 16 vCPUs (AMD EPYC).", "r²SCAN single point with band energies (17 atoms, 162 k-points, bands at 120 k-points): 15 s on 16 vCPUs (AMD EPYC).", "Together these used 15 vCPU-minutes."]}}